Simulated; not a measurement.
{"formula": "ZnMo2O4", "space_group": "P-1", "property": "magnetic ordering temperature, exchange couplings and magnons", "method": {"name": "r²SCAN+U (U = 2.7 eV on Mo) fit to collinear orders' energies, with a classical Monte Carlo", "program": "The DFT code and UppASD 6.0.2", "known_error": "On oxides and fluorides with a U it was mostly too low, and came within a quarter of the measured ordering temperature for 7 of 9 in our first test but only 1 of 11 in a second, where it gave 0.1 to 2 times the measured one, and it was far too high for a ferromagnetic iodide."}, "notes": ["The couplings are from the energies of collinear orders, with the relaxed crystal held. 27 runs were made, in cells of up to 28 atoms. The k-meshes have 56 to 108 points.", "The magnons are from linear spin-wave theory without anisotropy.", "The Curie–Weiss temperature is much rougher than an ordering temperature, and can have the wrong sign where couplings compete.", "A coupling's neighbours are the number of such pairs that an atom of its first site has, on average.", "With a U the couplings and magnons may still be too strong. Classical spins order too low, which can hide that in the temperature.", "An element's sites are numbered as they come in the structure.", "The remaining notes are on the crystal's structure and ground state.", "The gap in r²SCAN+U may be too narrow, but a U on Mo or W can also open a gap in a crystal that is really a metal.", "r²SCAN+U can choose the wrong magnetic order, or give one to a crystal that really has none."], "caution": "Some of these results are doubtful; see the notes after them.", "values": {"neel_temperature_K": 172, "mean_field_temperature_K": 314, "curie_weiss_temperature_K": 200, "model_keeps_the_order": true, "magnon_bandwidth_meV": 135, "fastest_magnon_speed_km_per_s": 4.5, "slowest_magnon_speed_km_per_s": 3.3, "mean_spins_with_what_they_induce_μB": {"Mo2": 3.0, "Mo1": 2.0}, "chief_couplings": [{"pair": "Mo2–Mo2", "distance_Å": 3.23, "neighbours": 1, "spins": "opposed", "J_meV": -7.3}, {"pair": "Mo2–Mo2", "distance_Å": 3.23, "neighbours": 2, "spins": "parallel", "J_meV": -2.8}, {"pair": "Mo2–Mo2", "distance_Å": 3.25, "neighbours": 1, "spins": "opposed", "J_meV": -3.7}, {"pair": "Mo2–Mo2", "distance_Å": 4.6, "neighbours": 1, "spins": "parallel", "J_meV": -4.3}, {"pair": "Mo2–Mo2", "distance_Å": 5.6, "neighbours": 1, "spins": "parallel", "J_meV": -7.3}, {"pair": "Mo1–Mo1", "distance_Å": 3.23, "neighbours": 2, "spins": "parallel", "J_meV": 11.6}, {"pair": "Mo1–Mo1", "distance_Å": 3.35, "neighbours": 1, "spins": "parallel", "J_meV": 9.6}, {"pair": "Mo1–Mo1", "distance_Å": 5.6, "neighbours": 1, "spins": "parallel", "J_meV": -3.8}, {"pair": "Mo2–Mo1", "distance_Å": 3.6, "neighbours": 1, "spins": "parallel", "J_meV": 23.1}, {"pair": "Mo2–Mo1", "distance_Å": 3.65, "neighbours": 1, "spins": "parallel", "J_meV": 18.1}, {"pair": "Mo2–Mo1", "distance_Å": 3.67, "neighbours": 1, "spins": "parallel", "J_meV": 26.3}]}, "structure": {"cell": {"a": 3.227, "b": 7.49, "c": 7.801, "alpha": 78.48, "beta": 79.42, "gamma": 78.02}, "sites": [["Zn", "2i", 0.1053, 0.4062, 0.3954], ["Mo", "2i", 0.1657, 0.0092, 0.691], ["Mo", "2i", 0.3576, 0.3181, 0.9644], ["O", "2i", 0.1314, 0.8255, 0.9044], ["O", "2i", 0.1791, 0.508, 0.146], ["O", "2i", 0.2203, 0.1328, 0.4184], ["O", "2i", 0.4608, 0.8517, 0.2336]], "relaxed_in": "r²SCAN+U (U = 2.7 eV on Mo)", "starting_structure": "a calculated one from the Materials Project"}, "ground_state": {"method": "r²SCAN+U", "program": "dft", "energy_above_hull_meV_per_atom": 123, "magnetic_order": "antiferromagnetic"}, "notes_on_the_results": {"notes": ["They are fitted to E = −Σ J e·e over pairs of unit vectors, so a positive J favours parallel spins. There are 16 couplings, out to 5.7 Å, which take in those of longer bonds. Of the couplings, 5 are too small to tell from none, and taken as none. The fit has no separate term for 4 bonds within that reach, the shortest at 5.57 Å, so their couplings are either missing or taken in by others. The model lacks a coupling between spins two steps apart along a row of neighbours, at 6.5 Å, which no order in a merely doubled cell can show. The fit misses the energies by 0.55 meV per spin, where those energies span 77 meV per spin.", "All of one atom's couplings add up to: Mo2 +61.3, Mo1 +96.5 meV. In such a sum each counts as positive where it favours this order. In the model, parallel spins lie 5.5 meV per spin above this order, with the structure held.", "In the model this order is stable against every small turn, so no spiral, canting or other order lies lower. But the coupling that the model lacks, two steps along a row, can turn such an order into a spiral, and usually lowers the ordering temperature. So a spiral isn't ruled out for the crystal.", "With the same couplings, quantum spins that all had one S would have mean-field and Curie–Weiss temperatures (S + 1)/S times as large as these classical ones. But the model's moments differ in size, and if the real spins do too, no such factor holds.", "The remaining notes are on the crystal's structure and ground state.", "The crystal's relaxation began in space group P1 with 14 atoms in the primitive cell, and ended within 0.03 Å of the higher symmetry of space group P-1.", "The crystal lies 123 meV per atom above another structure of this formula, one from the Materials Project in space group Fd-3m.", "A U works against bonds between atoms of Mo or W, and favours moments in their place. In this crystal, atoms of Mo or W have moments, and their polyhedra share edges or faces. Not all such neighbours really bond. But if these do, their moments, their couplings and the gap may be false, and a form with shorter bonds may be more stable. An oxide may also seem much more stable than it is: of 36 with such moments, the U lowered the energy above the hull in 28, and by over 100 meV per atom in 11."]}, "run_times": {"this_property": ["r²SCAN+U single point, 27 runs (spin-polarised): from 14 s (14 atoms, 108 k-points) to 50 s (28 atoms, 60 k-points) on 16 vCPUs (AMD EPYC), summing to 11 min.", "UppASD, classical Heisenberg Monte Carlo temperature scan with the model's ground state and spin waves (8 spins and 32 couplings per cell, supercells of some thousands of spins): 25 s on 16 vCPUs (Intel Xeon).", "Together these used 3.0 vCPU-hours."]}}